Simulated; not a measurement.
{"series": "Core levels after a step on hydroxylated α-Al₂O₃(0001), with 15.3 bridging OH per nm²: Si(OEt)₄ loses one OEt after another, the first as it arrives from the gas", "what_changes": "the number of ligands already lost", "about": "These values are gathered from the members' own records, and the series may have further members that aren't given here. A pair of members is compared in the methods that have both. The methods disagree on it if two put it in opposite orders, each by more than any stated margin, and it's otherwise too close to tell if one is within that margin. Signs are counted likewise. A percentage is null where the mean size is within the margin. Agreement between methods doesn't show that they're right.", "quantities": [{"quantity": "Si 2p3/2 binding energy from the clean face's vacuum level, in eV", "methods_and_checks": ["Plane-wave PAW DFT in VASP 6.6.1, as the difference of total energies with and without a core hole, corrected on a surface for the hole's periodic images. Each functional takes the same structure, which r²SCAN+rVV10 in our DFT code relaxed, mostly from a learned potential's proposal. Each element's binding energies are tied to one measured line, so the functionals' agreement on their size shows little, and it's their changes between members that test them. The runs have a frozen core, and on our test molecules r²SCAN's 2p shifts of Al, Si, P and S were on average 6 to 7% larger than all-electron PySCF's, by up to 0.6 eV, and some metals' were off by as large a share or more. A small shift whose initial- and final-state parts nearly cancel can be off by a larger one. A member with unlike atoms of an element gives the sort that its note names. Unless the quantity names an element, that atom can be of another element from one member to the next, as the one that binds comes first. Outside metals each face has its own zero, its vacuum level, so a change of binding energy between faces includes that of their potentials, and spectra wouldn't show it as it stands. Members can differ in their site and coverage, and their own records have the known errors."], "members": [{"member": "0", "note": "2p3/2 of Si in C6H15O3Si, bonded to 3 O, and to O of the surface; its sort is unchecked against measurements", "r²SCAN": 106.82, "HSE06": 106.84, "PBEsol": 106.64}, {"member": "1", "note": "2p3/2 of Si in C4H10O2Si, bonded to 2 O, and to 2 O of the surface; its sort is unchecked against measurements", "r²SCAN": 106.42, "HSE06": 106.43, "PBEsol": 106.24}], "agreement": {"margin": 0.1, "all methods": {"on_each_member's_sign": {"agree": 2, "disagree": 0}, "on_each_pair's_order": {"agree": 1, "disagree": 0}}, "HSE06 against r²SCAN": {"on_each_member's_sign": {"agree": 2, "disagree": 0}, "on_each_pair's_order": {"agree": 1, "disagree": 0}, "mean_difference": 0.015, "mean_absolute_difference_as_percent_of_the_mean_size": 0.0, "mean_absolute_difference_in_changes_between_members_as_percent_of_their_mean_size": 2.5}, "PBEsol against r²SCAN": {"on_each_member's_sign": {"agree": 2, "disagree": 0}, "on_each_pair's_order": {"agree": 1, "disagree": 0}, "mean_difference": -0.18, "mean_absolute_difference_as_percent_of_the_mean_size": 0.2, "mean_absolute_difference_in_changes_between_members_as_percent_of_their_mean_size": 0.0}}}, {"quantity": "O 1s binding energy from the clean face's vacuum level, in eV", "methods_and_checks": ["Plane-wave PAW DFT in VASP 6.6.1, as the difference of total energies with and without a core hole, corrected on a surface for the hole's periodic images. Each functional takes the same structure, which r²SCAN+rVV10 in our DFT code relaxed, mostly from a learned potential's proposal. Each element's binding energies are tied to one measured line, so the functionals' agreement on their size shows little, and it's their changes between members that test them. The runs have a frozen core, and on our test molecules r²SCAN's 2p shifts of Al, Si, P and S were on average 6 to 7% larger than all-electron PySCF's, by up to 0.6 eV, and some metals' were off by as large a share or more. A small shift whose initial- and final-state parts nearly cancel can be off by a larger one. A member with unlike atoms of an element gives the sort that its note names. Unless the quantity names an element, that atom can be of another element from one member to the next, as the one that binds comes first. Outside metals each face has its own zero, its vacuum level, so a change of binding energy between faces includes that of their potentials, and spectra wouldn't show it as it stands. Members can differ in their site and coverage, and their own records have the known errors."], "members": [{"member": "0", "note": "1s of O in C6H15O3Si, bonded to C and Si; its sort is unchecked against measurements", "r²SCAN": 536.85, "HSE06": 536.82, "PBEsol": 536.93}, {"member": "1", "note": "1s of O in C4H10O2Si, bonded to C and Si; its sort is unchecked against measurements", "r²SCAN": 536.65, "HSE06": 536.62, "PBEsol": 536.73}], "agreement": {"margin": 0.1, "all methods": {"on_each_member's_sign": {"agree": 2, "disagree": 0}, "on_each_pair's_order": {"agree": 1, "disagree": 0}}, "HSE06 against r²SCAN": {"on_each_member's_sign": {"agree": 2, "disagree": 0}, "on_each_pair's_order": {"agree": 1, "disagree": 0}, "mean_difference": -0.03, "mean_absolute_difference_as_percent_of_the_mean_size": 0.0, "mean_absolute_difference_in_changes_between_members_as_percent_of_their_mean_size": 0.0}, "PBEsol against r²SCAN": {"on_each_member's_sign": {"agree": 2, "disagree": 0}, "on_each_pair's_order": {"agree": 1, "disagree": 0}, "mean_difference": 0.08, "mean_absolute_difference_as_percent_of_the_mean_size": 0.0, "mean_absolute_difference_in_changes_between_members_as_percent_of_their_mean_size": 0.0}}}, {"quantity": "C 1s binding energy from the clean face's vacuum level, in eV", "methods_and_checks": ["Plane-wave PAW DFT in VASP 6.6.1, as the difference of total energies with and without a core hole, corrected on a surface for the hole's periodic images. Each functional takes the same structure, which r²SCAN+rVV10 in our DFT code relaxed, mostly from a learned potential's proposal. Each element's binding energies are tied to one measured line, so the functionals' agreement on their size shows little, and it's their changes between members that test them. The runs have a frozen core, and on our test molecules r²SCAN's 2p shifts of Al, Si, P and S were on average 6 to 7% larger than all-electron PySCF's, by up to 0.6 eV, and some metals' were off by as large a share or more. A small shift whose initial- and final-state parts nearly cancel can be off by a larger one. A member with unlike atoms of an element gives the sort that its note names. Unless the quantity names an element, that atom can be of another element from one member to the next, as the one that binds comes first. Outside metals each face has its own zero, its vacuum level, so a change of binding energy between faces includes that of their potentials, and spectra wouldn't show it as it stands. Members can differ in their site and coverage, and their own records have the known errors."], "members": [{"member": "0", "note": "1s of C in C6H15O3Si, bonded to 2 H, O and C; its sort is unchecked against measurements", "r²SCAN": 291.33, "HSE06": 291.37, "PBEsol": 291.27}, {"member": "1", "note": "1s of C in C4H10O2Si, bonded to 2 H, O and C; its sort is unchecked against measurements", "r²SCAN": 291.14, "HSE06": 291.17, "PBEsol": 291.09}], "agreement": {"margin": 0.1, "all methods": {"on_each_member's_sign": {"agree": 2, "disagree": 0}, "on_each_pair's_order": {"agree": 1, "disagree": 0}}, "HSE06 against r²SCAN": {"on_each_member's_sign": {"agree": 2, "disagree": 0}, "on_each_pair's_order": {"agree": 1, "disagree": 0}, "mean_difference": 0.035, "mean_absolute_difference_as_percent_of_the_mean_size": 0.0, "mean_absolute_difference_in_changes_between_members_as_percent_of_their_mean_size": 5.3}, "PBEsol against r²SCAN": {"on_each_member's_sign": {"agree": 2, "disagree": 0}, "on_each_pair's_order": {"agree": 1, "disagree": 0}, "mean_difference": -0.055, "mean_absolute_difference_as_percent_of_the_mean_size": 0.0, "mean_absolute_difference_in_changes_between_members_as_percent_of_their_mean_size": 5.3}}}, {"quantity": "shift from the substrate's own line, of a surface atom that the species has changed, in eV", "methods_and_checks": ["Plane-wave PAW DFT in VASP 6.6.1, as the difference of total energies with and without a core hole, corrected on a surface for the hole's periodic images. Each functional takes the same structure, which r²SCAN+rVV10 in our DFT code relaxed, mostly from a learned potential's proposal. Each element's binding energies are tied to one measured line, so the functionals' agreement on their size shows little, and it's their changes between members that test them. The runs have a frozen core, and on our test molecules r²SCAN's 2p shifts of Al, Si, P and S were on average 6 to 7% larger than all-electron PySCF's, by up to 0.6 eV, and some metals' were off by as large a share or more. A small shift whose initial- and final-state parts nearly cancel can be off by a larger one. A member with unlike atoms of an element gives the sort that its note names. Unless the quantity names an element, that atom can be of another element from one member to the next, as the one that binds comes first. Outside metals each face has its own zero, its vacuum level, so a change of binding energy between faces includes that of their potentials, and spectra wouldn't show it as it stands. Members can differ in their site and coverage, and their own records have the known errors."], "members": [{"member": "0", "note": "1s of surface O bonded to 2 Al, and to Si of the species; its sort is unchecked against measurements", "r²SCAN": 1.19, "HSE06": 1.19, "PBEsol": 1.15}, {"member": "1", "note": "1s of surface O bonded to 2 Al, and to Si of the species; its sort is unchecked against measurements", "r²SCAN": 1.02, "HSE06": 1.01, "PBEsol": 0.98}], "agreement": {"margin": 0.1, "all methods": {"on_each_member's_sign": {"agree": 2, "disagree": 0}, "on_each_pair's_order": {"agree": 1, "disagree": 0}}, "HSE06 against r²SCAN": {"on_each_member's_sign": {"agree": 2, "disagree": 0}, "on_each_pair's_order": {"agree": 1, "disagree": 0}, "mean_difference": -0.005, "mean_absolute_difference_as_percent_of_the_mean_size": 0.5, "mean_absolute_difference_in_changes_between_members_as_percent_of_their_mean_size": 5.9}, "PBEsol against r²SCAN": {"on_each_member's_sign": {"agree": 2, "disagree": 0}, "on_each_pair's_order": {"agree": 1, "disagree": 0}, "mean_difference": -0.04, "mean_absolute_difference_as_percent_of_the_mean_size": 3.6, "mean_absolute_difference_in_changes_between_members_as_percent_of_their_mean_size": 0.0}}}]}